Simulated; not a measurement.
{"formula": "CePtSn", "space_group": "Pnma", "property": "relaxed structure and formation energy", "method": {"name": "r²SCAN", "program": "our DFT code", "known_error": "On alloys and other crystals with few anions or none in our tests, it missed measured formation enthalpies by 0.05 eV per atom and volumes by 1.5% on average. Its competing phases and elements may have used any of our builds. Put on one zero, their energies agreed within 0.13 meV per atom in nine of ten, but about one magnetic run in fifty ended in another state."}, "notes": ["A learned potential took the relaxation's first steps, and DFT finished it. No distortion of lower symmetry was looked for, except any that an order of spins or orbitals brings, so the crystal may be unstable against one.", "The values with spin–orbit coupling rest on a further run, with no atom moved and the spins started along c. All the others leave it out. In our tests on six compounds, our DFT code and VASP differed by 0.01 eV per atom on average in the coupling's effect on the formation energy.", "The hull is built from a list of measured and predicted phases of these elements, in the same method. Most of those were relaxed by a learned potential and then loosely by DFT, which in a few left the potential's cell as it was.", "In our tests the cohesive energies of 22 transition metals missed by 0.4 eV per atom on average, and a compound carries its elements' errors in proportion.", "The states at the Fermi level are averaged over about 0.1 eV.", "The formation energy is relative to fcc Ce, fcc Pt and grey Sn.", "r²SCAN leaves the 4f electron of trivalent Ce at the Fermi level, which can make an insulator a metal. A partly filled 4f shell has several states in r²SCAN, and a calculation can end in one that is up to 0.1 eV per atom above the lowest. r²SCAN puts grey tin, the reference for Sn, about 0.1 eV per atom too far below white tin, the metal (against the real difference in Mehl et al., arXiv:2010.07168). So a metal's formation energy can be about 0.1 eV too high for each Sn atom, as our fit to measured intermetallics also finds, with a wide scatter. That changes its energy above the hull only where elemental Sn is a competing phase.", "r²SCAN can give a metal moments that are too large, or that the real one lacks, and can choose the wrong order.", "The moment on Ce is the spin alone, without the orbital moment, which opposes the spin and is usually larger."], "caution": "Some of these results are doubtful; see the notes after them.", "structure": {"cell": {"a": 7.489, "b": 4.658, "c": 8.039}, "sites": [["Ce", "4c", 0.0131, 0.25, 0.1977], ["Pt", "4c", 0.2861, 0.25, 0.9112], ["Sn", "4c", 0.1764, 0.25, 0.5842]], "relaxed_in": "r²SCAN", "before_relaxation": {"source": "a measured one from the Crystallography Open Database", "space_group": "Pna2_1", "cell": {"a": 7.463, "b": 8.016, "c": 4.628}, "sites": [["Ce", "4a", 0.0121, 0.1958, 0], ["Pt", "4a", 0.2094, 0.409, 0.4927], ["Sn", "4a", 0.1763, 0.5832, 0.9962]]}}, "values": {"formation_energy_eV_per_atom": -1.117, "energy_above_hull_meV_per_atom": 0, "cohesive_energy_eV_per_atom": 5.42, "band_gap_eV": 0.0, "states_at_fermi_level_per_eV_per_atom": 0.78, "unenhanced_sommerfeld_coefficient_mJ_per_K2_per_mol_of_atoms": 1.85, "density_g_per_cm3": 10.75, "volume_Å3_per_atom": 23.37, "magnetic_order": "antiferromagnetic", "kind_of_order_is_decided_in_this_method": false, "net_moment_μB_per_formula_unit": 0.0, "formation_energy_with_spin_orbit_eV_per_atom": -1.104, "band_gap_with_spin_orbit_eV": 0.0, "states_at_fermi_level_with_spin_orbit_per_eV_per_atom": 0.85, "dimensions_of_bonding": 3, "is_polar": false, "nearest_neighbours_Å": {"Pt–Sn": 2.73, "Ce–Pt": 3.08}, "neighbours": {"Ce": "6 Pt at 3.08 to 3.57 Å, 6 Sn at 3.24 to 3.42 Å and 4 Ce (2 at 3.84 and 2 at 3.95 Å)", "Pt": "4 Sn (2 at 2.73, 1 at 2.75 and 1 at 2.92 Å) and 6 Ce at 3.08 to 3.57 Å", "Sn": "4 Pt (2 at 2.73, 1 at 2.75 and 1 at 2.92 Å) and 6 Ce at 3.24 to 3.42 Å"}, "shortest_distances_of_other_pairs_Å": {"Sn–Sn": 3.77}, "lowest_mixture_of_other_formulas": [{"formula": "Ce2Pt2Sn", "space_group": "P4/mbm", "share_of_atoms": 0.556, "formation_energy_eV_per_atom": -1.147, "structure_is_by_analogy": true}, {"formula": "CePtSn2", "space_group": "Immm", "share_of_atoms": 0.444, "formation_energy_eV_per_atom": -0.887, "structure_is_by_analogy": true}], "energy_above_that_mixture_meV_per_atom": -85}, "measured": ["Measured at an unlisted temperature, in space group Pna2_1: a = 7.463 Å, b = 8.016 Å and c = 4.628 Å (Higashi et al., Journal of Alloys and Compounds 193, 300, 1993; COD 1527511). The relaxed volume is 1.3% larger. The relaxed crystal is more symmetric than the measured one: its cell's shape differs by strains of up to 0.2%, and its atoms are displaced by up to 0.04 Å.", "The measured magnetic order is antiferromagnetic, at 2 K, by magnetisation and specific heat, on a single crystal (Khmelevska et al., Journal of Applied Physics, 2001).", "The measured ordered moment of its Ce atoms is 0.84 μB, the root mean square of a modulated moment, at 2 K, by neutron diffraction, on a single crystal (Kadowaki et al., Journal of the Physical Society of Japan, 1993). In Ce the orbital moment opposes the spin and is often the larger, so the measured moment can't be compared with a calculated spin, and any nearness of the two is chance.", "The measured Néel temperature is 7.5 K, by magnetisation and specific heat, on a single crystal (Khmelevska et al., Journal of Applied Physics, 2001).", "A real order can be non-collinear, or repeat over a longer distance than any of the few arrangements that are calculated.", "An ordered moment that is measured by neutrons includes the orbital part, and in an antiferromagnet is lowered by zero-point fluctuations of the spins, while a calculated one is the spin within a sphere.", "Measured on CeSnPt (Pna21): volume 23.07 Å³/atom (diffraction)."], "notes_on_the_results": {"notes": ["The crystal's relaxation began in space group Pna2_1 with 12 atoms in the primitive cell, and ended within 0.03 Å of the higher symmetry of space group Pnma.", "Another structure of this formula, one from the Materials Project in space group P-62m, is level with the crystal, and has nearly the same volume.", "The relaxed crystal is itself among the listed phases, one from the Materials Project, and the Materials Project or the COD lists a sample in its space group.", "The magnetic order is undecided, since the lowest states are too close to rank with confidence."]}, "run_times": {"relaxation_and_ground_state": ["Our DFT code, r²SCAN single point, 5 runs (12 atoms): from 15 s (128 k-points, light settings) to 44 s (128 k-points, spin-polarised, light settings) on 4 vCPUs (AMD EPYC), summing to 2.7 min.", "Our DFT code, r²SCAN single point, 13 runs (spin-polarised): from 14 s (12 atoms, 128 k-points, light settings) to 94 s (24 atoms, 192 k-points) on 16 vCPUs (AMD EPYC), summing to 8.8 min.", "Our DFT code, r²SCAN relaxation, 4 runs (spin-polarised): from 63 s (12 atoms, 144 k-points, 7 steps) to 5.3 min (24 atoms, 72 k-points, 6 steps) on 16 vCPUs (AMD EPYC), summing to 9.4 min.", "Our DFT code, r²SCAN single point with band energies (24 atoms, 192 k-points, bands at 133 k-points, spin-polarised): 2.9 min on 16 vCPUs (AMD EPYC).", "Our DFT code, r²SCAN single point with density of states (24 atoms, 36 k-points, 288-point k-mesh for the density of states, spin-polarised): 67 s on 16 vCPUs (AMD EPYC).", "Our DFT code, r²SCAN+SOC single point with density of states (24 atoms, 36 k-points, 288-point k-mesh for the density of states): 2.7 min on 16 vCPUs (AMD EPYC).", "Together these used 6.8 vCPU-hours."]}}